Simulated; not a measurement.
{"formula": "K2NbBr6", "space_group": "P2_1/c", "property": "electric field gradients and quadrupole couplings", "method": {"name": "r²SCAN+rVV10", "program": "dft", "known_error": "In our tests on 74 crystals, none a known magnet or with a U, 83 quadrupole couplings lay typically 10% from the measured ones, but small ones can be far off, and in four salts with nearly degenerate d orbitals Fe's Mössbauer splittings were mostly 1.6 to 3 times too large."}, "notes": ["The gradients are for atoms at rest. Vzz is the tensor's principal value of largest size. A coupling is the size of eQVzz/h, for the isotope's tabulated quadrupole moment Q (Stone, IAEA, INDC(NDS)-0833, 2021). A site's number counts its element's sites in the structure's order.", "The gradients are those of the magnetic state, whose order, uneven filling of the orbitals or slight distortion can give a site a gradient or an asymmetry that the structure's symmetry forbids. Where it makes a site's atoms differ, the largest is given. An NQR line leaves out the hyperfine field of that order, which would split it.", "The remaining notes are on the crystal's structure and ground state.", "Without a U, the gap in r²SCAN+rVV10 of a compound with moments on an open d shell can be several times too narrow.", "r²SCAN+rVV10 can choose the wrong magnetic order, or give one to a crystal that really has none."], "caution": "Some of these results are doubtful; see the notes after them.", "values": {"sites": {"K": {"Vzz_1e21_V_per_m2": 0.53, "asymmetry": 0.53, "isotope": "39K", "quadrupole_coupling_size_MHz": 0.769, "highest_NQR_line_MHz": 0.402}, "Nb": {"Vzz_1e21_V_per_m2": 11.5, "asymmetry": 0.98, "isotope": "93Nb", "quadrupole_coupling_size_MHz": 89.1, "highest_NQR_line_MHz": 13.6}, "Br1": {"Vzz_1e21_V_per_m2": 15.3, "asymmetry": 0.2, "Vzz_axis": "towards a neighbouring Nb", "isotope": "79Br", "quadrupole_coupling_size_MHz": 114, "highest_NQR_line_MHz": 57.6}, "Br2": {"Vzz_1e21_V_per_m2": 17.6, "asymmetry": 0.23, "Vzz_axis": "towards a neighbouring Nb", "isotope": "79Br", "quadrupole_coupling_size_MHz": 132, "highest_NQR_line_MHz": 66.4}, "Br3": {"Vzz_1e21_V_per_m2": 16.9, "asymmetry": 0.41, "Vzz_axis": "towards a neighbouring Nb", "isotope": "79Br", "quadrupole_coupling_size_MHz": 126, "highest_NQR_line_MHz": 64.7}}}, "structure": {"cell": {"a": 7.34, "b": 7.575, "c": 12.518, "beta": 125.99}, "sites": [["K", "4e", 0.2669, 0.0661, 0.7497], ["Nb", "2a", 0, 0, 0], ["Br", "4e", 0.1789, 0.0021, 0.2478], ["Br", "4e", 0.2307, 0.718, 0.0338], ["Br", "4e", 0.3214, 0.1966, 0.0369]], "relaxed_in": "r²SCAN+rVV10", "starting_structure": "a calculated one from the Alexandria database"}, "ground_state": {"method": "r²SCAN+rVV10", "program": "dft", "energy_above_hull_meV_per_atom": 0, "magnetic_order": "ferromagnetic"}, "notes_on_the_results": {"notes": ["By Löwdin's projections, Br1's p orbital along the axis of Vzz holds 1.70 electrons, and the two across it 1.86 each on average; Br2's p orbital along the axis of Vzz holds 1.70 electrons, and the two across it 1.88 each on average; Br3's p orbital along the axis of Vzz holds 1.70 electrons, and the two across it 1.88 each on average. These counts move charge from anions to cations, so they compare only between sites with like neighbours, and to about 0.03 electron. In our tests an imbalance of under 0.2 electron followed the gradient poorly.", "Where the asymmetry is near 1, Vzz's sign and axis say little."]}, "run_times": {"this_property": ["r²SCAN+rVV10 single point with electric field gradients (18 atoms, 80 k-points, spin-polarised): 1.7 min on 16 vCPUs (Intel Xeon).", "r²SCAN+rVV10 single point (18 atoms, 80 k-points, spin-polarised): 1.9 min on 16 vCPUs (Intel Xeon).", "Together these used 57 vCPU-minutes."]}}